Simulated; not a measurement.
{"material": "amorphous Si₇₀B₁₈K₁₂ oxide", "family": "silicate glasses and oxynitrides", "design": {"base": "Si", "second": "B", "second_percent": 18, "third": "K", "third_percent": 12, "fourth": null, "fourth_percent": 0, "nitrogen": 0}, "nominal_atomic_percent": {"B": 6.59, "K": 4.4, "O": 63.37, "Si": 25.64}, "method": "The learned potential PET-MAD-S 1.6 cooled 6 melts of about 101 atoms (starting temperature 4300 to 4500 K) at 120 K/ps, with its pressure corrected to DFT's, to 45% of their starting temperature, and then to 300 K in a few ps. r²SCAN+rVV10 then relaxed each glass's atoms and volume at 0 K. Springs kept the hot anions from pairing. So fast a quench leaves more disorder than a real glass has, and the composition may really crystallise or unmix. VASP then calculated the cells in r²SCAN+rVV10 at one k-point, without spin. A cell counts as relaxed if no force is over 0.15 eV/Å. A learned potential proposes how the ions follow a strain or a field, and directions in which it slides are pinned. That can leave one cell's modulus a fifth too high. The moduli are Voigt's averages, an upper bound. Neighbours are counted within 1.32 times the cation's usual distance to its three nearest anions, and their means are over the cations. The mean bond length averages each kind of bond's median. The formation energy is from the elements' crystals and molecules, whose runs had their own cutoff and k-meshes, with no correction. The electrons' responses are plain r²SCAN's. The spectrum is of independent electrons on a finer mesh, with the empty bands raised by HSE06's shift. Tauc's line is fitted where α is 30,000 to 200,000 per cm, and no gap is given where it ends well below the cells' lowest transitions. The index is at 633 nm, from ε∞ in a finite field, with that spectrum's dispersion.", "check_against_measurements": {"summary": "Against measurements on dense films and bulk glasses of oxides and oxynitrides, this method's mean error, and its root-mean-square error in a change, were: density 1% low and 5% (45 cases); Young's modulus 18% low and 21% (29 cases); index 1% high and 3% (34 cases); dielectric constant κ 3% low and 37% (76 cases); Tauc gap 13% low and 23% (31 cases, and 1 with no value). Over amorphous materials of all sorts, they were 1% high and 2% for 50 bond lengths, and 1% high and 13% for 53 coordination numbers. No formation energy or thermal conductivity was compared.", "properties": {"density": {"bar": "met", "least_change_taken_as_resolved": "12%"}, "Young's modulus": {"bar": "missed, with an error in a change of 21% (23% among films), against a bar of 11% and 64% for predicting no change", "least_change_taken_as_resolved": "26%"}, "refractive index": {"bar": "missed, with an error in a change of 4.1% among films, against a bar of 3.5% and 19% for predicting no change", "least_change_taken_as_resolved": "7%"}, "dielectric constant κ": {"bar": "missed, with an error in a change of 37% (45% among films), against a bar of 15% and 90% for predicting no change", "least_change_taken_as_resolved": "57%"}, "Tauc gap": {"bar": "missed, with an error in a change of 23%, against a bar of 9% and 39% for predicting no change", "least_change_taken_as_resolved": "26%"}, "mean bond length": {"bar": "missed, with an error in a change of 2.7% among films, against a bar of 2% and 22% for predicting no change", "least_change_taken_as_resolved": "4%"}, "mean coordination number": {"bar": "missed, with an error in a change of 13% (15% among films), against a bar of 10% and 69% for predicting no change", "least_change_taken_as_resolved": "17%"}}}, "density_g_per_cm3": {"mean": 2.179, "standard_error": 0.055, "cells": 6}, "youngs_modulus_gpa": {"mean": 46.855, "standard_error": 4.363, "cells": 6}, "refractive_index": {"mean": 1.475, "standard_error": 0.013, "cells": 4}, "static_dielectric_constant": {"mean": 4.629, "standard_error": 0.24, "cells": 4}, "tauc_gap_ev": {"mean": 7.265, "standard_error": 0.084, "cells": 4}, "mean_coordination": {"mean": 4.136, "standard_error": 0.057, "cells": 6}, "mean_bond_length_angstrom": {"mean": 1.823, "standard_error": 0.019, "cells": 6}, "formation_energy_ev_per_atom": {"mean": -2.854, "standard_error": 0.007, "cells": 6}, "reuss_lower_bound_on_youngs_modulus_gpa": 37.007, "neighbours": {"B": {"O": {"number": 3.075, "median_distance_angstrom": 1.371}}, "K": {"O": {"number": 6.385, "median_distance_angstrom": 2.906}}, "O": {"B": {"number": 0.321, "median_distance_angstrom": 1.371}, "K": {"number": 0.433, "median_distance_angstrom": 2.906}, "Si": {"number": 1.632, "median_distance_angstrom": 1.623}}, "Si": {"O": {"number": 4.032, "median_distance_angstrom": 1.623}}}, "spectrum": {"note": "Near and below the gap it includes the defect states that so fast a quench leaves.", "photon_energy_ev": [6.3, 6.8, 7.3, 7.8, 8.3, 8.8, 9.3, 9.8, 10.3], "epsilon_2": [0.024, 0.034, 0.051, 0.105, 0.189, 0.332, 0.633, 0.958, 1.263]}, "notes_on_the_results": {"remarks": ["HSE06's highest filled and lowest empty levels at Γ, which may be a defect's, lie 5.46, 4.97, 5.52, 5.57 eV apart in the cells. It puts the six levels on each side of the gap 1.02 eV further apart, on average, than r²SCAN does.", "Tauc's line is fitted to the cells' mean r²SCAN spectrum of independent electrons, raised by that much, where α is 30,000 to 200,000 cm⁻¹. α first reaches 10,000 cm⁻¹ at 7.25 eV and 100,000 cm⁻¹ at 8.95 eV.", "The cells' own indices are 1.437, 1.493, 1.494, 1.475, and those cells' mean density is 2.235 g/cm³."]}, "run_times": ["melt and quench on the learned potential PET-MAD-S 1.6 (with VASP's single points, to correct its pressure), 6 runs (97 to 103 atoms): 3,083 to 6,621 s each on 4 vCPUs (AMD EPYC, Intel Xeon).", "r²SCAN+rVV10 relaxation in VASP, 6 runs (97 to 103 atoms): 644 to 1,816 s each on 16 vCPUs (AMD EPYC, Intel Xeon).", "r²SCAN response to a field in VASP, 4 runs (99 to 103 atoms): 1,399 to 2,170 s each on 16 vCPUs (AMD EPYC).", "r²SCAN response to a field in VASP (again, by damped steps, as the Born charges had missed their sum rule), 3 runs (99 to 103 atoms): 1,610 to 2,695 s each on 16 vCPUs (AMD EPYC, Intel Xeon).", "r²SCAN+rVV10 force constants in VASP, 4 runs (99 to 103 atoms): 565 to 965 s each on 16 vCPUs (AMD EPYC, Intel Xeon).", "r²SCAN+rVV10 elastic constants in VASP, 6 runs (97 to 103 atoms): 777 to 1,442 s each on 16 vCPUs (AMD EPYC, Intel Xeon).", "HSE06 levels in VASP, 4 runs (99 to 103 atoms): 167 to 363 s each on 16 vCPUs (AMD EPYC, Intel Xeon).", "r²SCAN optical spectrum in VASP, 4 runs (99 to 103 atoms): 369 to 1,065 s each on 16 vCPUs (AMD EPYC, Intel Xeon)."]}